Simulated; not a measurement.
{"formula": "Gd2C2BrCl", "space_group": "Cm", "property": "band gap", "method": {"name": "HSE06, without phonons or spin–orbit coupling", "program": "dft", "known_error": "In our tests HSE06 left no gap in two magnets that are measured to have one of about 1 eV or more."}, "notes": ["The calculation keeps the crystal's symmetry, so it could miss a gap that needs orbitals or charges to order, or atoms to pair.", "The remaining notes are on the crystal's structure and ground state.", "Without a U, r²SCAN+rVV10 can turn an insulating oxide or halide with moments into a metal."], "caution": "The crystal's structure or ground state is in some doubt; see the notes after the results.", "structure": {"cell": {"a": 6.969, "b": 3.808, "c": 9.633, "beta": 94.96}, "sites": [["Gd", "2a", 0, 0, 0], ["Gd", "2a", 0.2881, 0, 0.3107], ["C", "2a", 0.5701, 0, 0.1944], ["C", "2a", 0.7177, 0, 0.1161], ["Br", "2a", 0.3179, 0, 0.8032], ["Cl", "2a", 0.9648, 0, 0.4864]], "relaxed_in": "r²SCAN+rVV10", "starting_structure": "a calculated one from the Open Quantum Materials Database"}, "values": {"band_gap_eV": 0.0}, "ground_state": {"method": "r²SCAN+rVV10", "program": "dft", "energy_above_hull_meV_per_atom": 1, "band_gap_eV": 0.0, "magnetic_order": "antiferromagnetic"}, "notes_on_the_results": {"notes": ["The valence and conduction bands overlap, by at least 0.65 eV.", "The remaining notes are on the crystal's structure and ground state.", "r²SCAN+rVV10 can choose the wrong magnetic order in a metal."]}, "run_times": {"this_property": ["HSE06 single point with band energies (12 atoms, 80 k-points, bands at 8 k-points, spin-polarised): 89 s on 16 vCPUs (Intel Xeon).", "HSE06 single point with band energies (12 atoms, 80 k-points, bands at 8 k-points, spin-polarised): 45 s on 32 vCPUs (AMD EPYC).", "PBEsol+U single point, 2 runs (12 atoms, 15 k-points, spin-polarised): 6 s each on 4 vCPUs (AMD EPYC).", "PBEsol+U search for the lowest filling of the orbitals (12 atoms, 15 k-points, spin-polarised, light settings): 30 s on 4 vCPUs (AMD EPYC).", "Together these used 51 vCPU-minutes."]}}